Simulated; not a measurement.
{"formula": "BaMoTeO5F2", "space_group": "P2_1/c", "property": "elastic stiffness", "method": {"name": "r²SCAN, from the stresses under strains of about 1% with the atoms relaxed, at 0 K", "program": "dft", "known_error": "In our tests of r²SCAN on semiconductors and insulators without moments, the bulk modulus was typically 6% from the measured one (167 crystals), and the shear modulus 4%, mostly too high (57)."}, "notes": ["The constants are the independent ones, in Voigt's notation, with x along a and y in the plane of a and b.", "The first three moduli are a polycrystal's, as Hill's means of Reuss's and Voigt's bounds, and they give the sound speeds and the Debye temperature. The hydrostatic bulk modulus is a single crystal's, in the limit of zero pressure. The minimum conductivity is Cahill's estimate of what vibrations alone would carry in the same solid fully disordered, at high temperature, and isn't the crystal's.", "An elastically stable crystal can still have unstable vibrations.", "The values leave out spin–orbit coupling.", "The remaining notes are on the crystal's structure and ground state.", "In a wide-gap oxide of Ti, V, Nb, Ta, Mo or W, the gap in r²SCAN is typically 0 to 15% below the measured edge of absorption, by our tests."], "values": {"bulk_modulus_GPa": 40.5, "shear_modulus_GPa": 21.0, "young_modulus_GPa": 53.7, "poisson_ratio": 0.28, "elastically_stable": true, "elastic_constants_GPa": {"C11": 49.0, "C12": 26.5, "C13": 26.4, "C22": 49.5, "C23": 36.1, "C33": 116, "C44": 37.5, "C55": 18.6, "C66": 20.4, "C15": 3.4, "C25": 0.6, "C35": -13.6, "C46": -0.2}, "density_g_per_cm3": 5.2, "hydrostatic_bulk_modulus_GPa": 37.3, "bulk_modulus_bounds_GPa": [37.3, 43.6], "shear_modulus_bounds_GPa": [18.3, 23.7], "universal_anisotropy_index": 1.6, "bulk_over_shear_modulus": 1.93, "young_moduli_along_x_y_z_GPa": [33.2, 30.2, 76.3], "linear_compressibilities_along_x_y_z_per_TPa": [13.1, 11.9, 1.75], "longitudinal_sound_speed_km_per_s": 3.63, "transverse_sound_speed_km_per_s": 2.01, "mean_sound_speed_km_per_s": 2.24, "debye_temperature_K": 268, "minimum_lattice_thermal_conductivity_W_per_m_K": 0.69}, "structure": {"cell": {"a": 5.46, "b": 10.113, "c": 12.326, "beta": 115.94}, "sites": [["Ba", "4e", 0.0822, 0.0411, 0.346], ["Mo", "4e", 0.3833, 0.2383, 0.644], ["Te", "4e", 0.4311, 0.6136, 0.5688], ["O", "4e", 0.2771, 0.1008, 0.1481], ["O", "4e", 0.2874, 0.1634, 0.759], ["O", "4e", 0.2699, 0.7408, 0.765], ["O", "4e", 0.2898, 0.5155, 0.4054], ["O", "4e", 0.4062, 0.2483, 0.9862], ["F", "4e", 0.0099, 0.6718, 0.9746], ["F", "4e", 0.4175, 0.0336, 0.6016]], "relaxed_in": "r²SCAN", "starting_structure": "a measured one from the Crystallography Open Database"}, "ground_state": {"method": "r²SCAN", "program": "dft", "energy_above_hull_meV_per_atom": 0, "magnetic_order": "none"}, "run_times": {"this_property": ["r²SCAN relaxation in a fixed cell for the elastic constants, 9 runs (40 atoms, 45 k-points): from 38 s (6 steps) to 1.9 min (10 steps) on 16 vCPUs (AMD EPYC), summing to 11 min."]}}